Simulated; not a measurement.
{"fragment": "Al", "formula": "Al", "covered_by": "Al*, 6 in the cell, or 5.4 a nm²", "face": "Mo(321)", "about": "Part of a network of reactions for the thermal atomic layer deposition of Mo on itself. The slab was cut from the crystal at rev-vdW-DF2's lattice (a = 3.149 Å), and is 8.2 Å thick, with its lowest 45% of atoms held. It has narrow (110) terraces, between close-packed steps. In rev-vdW-DF2's tests of this slab with Cl, CO and an adatom, a finer k-mesh than the energies' moved an energy of adsorption by up to 0.02 eV (0.9%), a wider cell (where the site was the same) by 0.010 eV (0.5%), and more held layers by 0.007 eV (0.4%), where the percentages are of those energies' mean size.", "method": "Plane-wave PAW DFT in our DFT code. rev-vdW-DF2 made the structures and vibrations, from starts that learned potentials proposed, and r²SCAN+rVV10, optB88-vdW and RPBE are single points on those structures. optB88-vdW is close kin to rev-vdW-DF2, so their agreement shows little. RPBE has no dispersion, so it binds large fragments too weakly, to the slab and to each other. A star marks what is adsorbed. Energies are electronic, with no zero-point energy unless they say so. PET-MAD ran with D3 dispersion. The slab is Mo66, with its lowest 30 atoms held, in a cell of 1.11 nm² by 22.5 Å, with a dipole correction. Its k-mesh is 2×2 shifted for structures and 3×3 for energies, which are extrapolated from a Gaussian smearing of 0.2 eV. Each energy had a search for lower electronic states. rev-vdW-DF2's also tested for a magnet, and the other methods have spin only where it found one. In a bond or a structure the slab's atoms are marked (s) and the layer's (l), and z is from the slab's highest atom under the layer alone. Atoms count as bonded within 1.22 times the sum of their covalent radii plus 0.1 Å, and hollows of different stacking aren't told apart. Wavenumbers are with the slab held still, so by the reduced mass the stretch of a bond to one of its atoms is too low, by up to about half where that atom is much the lighter. The layer is held still too, so the stretch of a heavy atom's bond to one of its light atoms can be several times too low. The layer serves as the surface. Its atoms stay near their places in the lowest arrangement found in which all touch the slab, and none of the slab's moves by over about 1.8 Å. Each energy is taken against that layer alone. Whatever the equation names is added to the whole layer. Whether such a layer would form, or last at a process's temperature, isn't tested here.", "the_layer_alone_in_rev-vdW-DF2": {"copies_by_their_bonds": {"Al to 6 Mo": 6}, "contacts_of_bonding_length_between_copies": {"Al–Al": 6}}, "known_errors": ["Against 9 binding energies of H, O and small molecules on Ru, Rh and Ir, derived from measurements, the mean absolute error was 0.33 eV (29% of the mean size) in rev-vdW-DF2, 0.49 (43%) in r²SCAN+rVV10, 0.33 (29%) in optB88-vdW and 0.29 (25%) in RPBE. In rev-vdW-DF2, all of them were too strong. RPBE's error is mostly that of NH₃ and two alkanes, which it binds too weakly or not at all. In rev-vdW-DF2, 7 differences between them of over 0.2 eV (0.61 on average) were 25% off, and 100% had the right sign. So rev-vdW-DF2 missed our pass mark (0.2 eV and 25%, with differences under 50% off and 85% right in sign). Trends between faces are barely tested. No measured case had a halogen, a precursor or a large ligand, or was on Mo or a compound.", "That check is of clean faces. Among spectators only two values were checked, water's binding among O on Ru and CO's barrier to burning among O on Rh (with 0.44 of a layer, against the measured 0.5), and the mean absolute error was 0.18 eV (20% of the mean size) in rev-vdW-DF2, 0.33 (37%) in r²SCAN+rVV10, 0.18 (21%) in optB88-vdW and 0.27 (30%) in RPBE. These are too few for a pass.", "A lower arrangement may exist. A fragment that is no step's reactant has seldom had such a start.", "Of 161 random states and tops on covered faces, a search twice as long from another seed found one lower by over 0.1 eV for 29 (18%), by 1.12 eV at most, and only a higher one for 25. It found one for 1 of the 2 that had none.", "In 14 random cases with no spin in the narrower cells, VASP's r²SCAN+rVV10 gave the saddles' heights over their two ends within 0.008 eV of this program's on average (1.0% of their mean size), and 0.04 eV at worst."], "search": "The learned potential PET-MAD relaxed 32 starts. Another learned potential relaxed the lowest again, with more starts. DFT relaxed 1 of the proposed structures.", "reaction": "Al(solid) → Al*", "its_energy_eV": {"covered": {"rev-vdW-DF2": -0.65, "r²SCAN+rVV10": -0.63, "optB88-vdW": -0.65, "RPBE": -0.47, "range": "0.18 eV, 30% of their mean size (0.02 eV without RPBE)", "signs": "agree"}, "clean": {"rev-vdW-DF2": -1.28, "r²SCAN+rVV10": -1.3, "optB88-vdW": -1.3, "RPBE": -1.1}}, "rise_from_the_clean_face_eV": {"rev-vdW-DF2": 0.64, "r²SCAN+rVV10": 0.68, "optB88-vdW": 0.64, "RPBE": 0.63, "range": "0.05 eV, 8% of their mean size (0.04 eV without RPBE)", "signs": "agree"}, "in_rev-vdW-DF2": {"bonded": "Al to 1 Al and 4 Mo", "bonded_on_the_clean_face": "Al to 6 Mo", "bonds_to_the_slab_Å": {"Al1–Mo(s)": [2.58, 2.63, 2.9, 3.03], "Al1–Al(l)": [2.75]}, "bader_charge_e": 0.38, "work_function_eV": {"the_layer_alone": 4.58, "with_it": 4.5}, "wavenumbers_cm-1": "124 214 255", "structure_Å": "Al1 0.00 0.00 1.56; Mo(s) -1.17 0.24 -0.78; Mo(s) 0.88 -1.64 -0.66; Mo(s) -0.10 2.63 0.06; Mo(s) 1.93 0.81 0.05; Al(l) -1.36 -2.30 0.91"}, "run_times": ["a search for a fragment's layers with the learned potential PET-MAD (90 atoms): 1,869 s on 16 vCPUs (AMD EPYC).", "anneals by molecular dynamics, and relaxations with a learned potential, and not DFT (72 atoms): 137 s on one shared H100.", "relaxations with a learned potential, and not DFT, 2 runs (72 to 73 atoms): 1 to 6 s each on one shared H100.", "rev-vdW-DF2 relaxation of a slab in our DFT code, 3 runs (72 to 73 atoms): 75 to 115 s each on 16 vCPUs (AMD EPYC, Intel Xeon).", "rev-vdW-DF2 single point on a slab in our DFT code, with a search for lower electronic states, 4 runs (72 to 73 atoms): 23 to 545 s each on 16 vCPUs (AMD EPYC, Intel Xeon).", "a search for a fragment's poses with the learned potential PET-MAD (73 atoms): 68 s on 16 vCPUs (AMD EPYC).", "r²SCAN+rVV10 single point on a slab in our DFT code, with a search for lower electronic states, 2 runs (72 to 73 atoms): 105 to 212 s each on 16 vCPUs (AMD EPYC, Intel Xeon).", "optB88-vdW single point on a slab in our DFT code, with a search for lower electronic states, 2 runs (72 to 73 atoms): 45 to 63 s each on 16 vCPUs (AMD EPYC).", "RPBE single point on a slab in our DFT code, with a search for lower electronic states, 2 runs (72 to 73 atoms): 29 to 62 s each on 16 vCPUs (AMD EPYC, Intel Xeon).", "rev-vdW-DF2 force constants of an adsorbate by finite differences in our DFT code (73 atoms): 74 s on 16 vCPUs (AMD EPYC)."]}